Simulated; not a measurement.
{"formula": "Mn6CoPt", "space_group": "P4/mmm", "property": "magnetic ground state among collinear orders", "method": {"name": "r²SCAN", "program": "dft", "known_error": "On metals of V to Ni other than oxides and halides in our tests, it told rightly whether a magnet has a net moment or is an antiferromagnet in 82 of 96, made strong magnets' net moments 14% too large on average, and gave moments to 13 of 22 that have no magnetic order. Its competing phases and elements may have used any of our builds. Put on one zero, their energies agreed within 0.13 meV per atom in nine of ten, but about one magnetic run in fifty ended in another state."}, "notes": ["The moments are spins alone, and a site's is that within a sphere whose radius is about 0.4 of its atom's shortest bond.", "A label such as Mn1 counts that element's sites, in the structure's order.", "The values with spin–orbit coupling rest on a further run, with no atom moved and the spins started along c. All the others leave it out.", "Moments that are too large can reverse the polarisation's sign, as they do in iron.", "r²SCAN puts the magnetic metals Cr, Fe and Co too low in energy beside many of their compounds, so one that has been made can seem unstable, most of all where that element is among its competing phases.", "In our tests r²SCAN made most magnetic metals' net moments too large, a few by over half. A weak moment can be several times too large, and even a large one may not be real.", "r²SCAN's large moments on Mn made several metals' volumes over 5% too large in our tests."], "caution": "Some of these results are doubtful; see the notes after them.", "values": {"magnetic_order": "ferrimagnetic", "kind_of_order_is_decided_in_this_method": true, "net_moment_μB_per_formula_unit": 7.05, "magnetisation_T": 0.76, "site_moments_μB": {"Mn1": -3.72, "Mn2": -3.94, "Mn3": 3.43, "Co": 1.14}, "spin_polarisation_at_fermi_level_percent": -63, "with_spin_orbit": {"sizes_of_spin_moments_μB": {"Mn": {"from": 3.43, "to": 3.93}, "Co": 1.14}, "net_spin_moment_μB_per_formula_unit": 7.11}, "without_it_on_the_same_k_points": {"sizes_of_spin_moments_μB": {"Mn": {"from": 3.43, "to": 3.94}, "Co": 1.14}, "net_spin_moment_μB_per_formula_unit": 7.09}, "list_of_orders": [{"order": "the ground state's order (spins opposed in all of the Mn1–Mn3 pairs at 2.58 Å, none of the Co–Mn3 pairs at 2.58 Å and all of the Mn2–Mn3 pairs at 2.73 Å)", "energy_meV_per_magnetic_atom": -260}, {"order": "spins opposed in all of the Mn1–Mn3 pairs at 2.58 Å, none of the Co–Mn3 pairs at 2.58 Å and half of the Mn2–Mn3 pairs at 2.73 Å", "energy_meV_per_magnetic_atom": -201}, {"order": "spins opposed in half of the Mn1–Mn3 pairs at 2.58 Å, half of the Co–Mn3 pairs at 2.58 Å and half of the Mn2–Mn3 pairs at 2.73 Å (0.7 μB on Co)", "energy_meV_per_magnetic_atom": -197}, {"order": "parallel spins (1.8 μB on Co)", "energy_meV_per_magnetic_atom": 0}]}, "structure": {"cell": {"a": 3.815, "c": 7.399}, "sites": [["Mn", "1a", 0, 0, 0], ["Mn", "1b", 0, 0, 0.5], ["Mn", "4i", 0, 0.5, 0.2356], ["Co", "1c", 0.5, 0.5, 0], ["Pt", "1d", 0.5, 0.5, 0.5]], "relaxed_in": "r²SCAN", "starting_structure": "a calculated one from the Open Quantum Materials Database"}, "ground_state": {"method": "r²SCAN", "program": "dft", "energy_above_hull_meV_per_atom": 74}, "notes_on_the_results": {"notes": ["By their coarse meshes of k-points, the list's energies can be several meV off.", "The polarisation is averaged over about 0.1 eV, and is negative since it favours the minority spin.", "Spins are opposed in all of the Mn1–Mn3 pairs at 2.58 Å and in all of the Co–Mn1 pairs at 2.70 Å.", "This is the lowest state found from 45 collinear starts. The list's distances and energies, per Mn or Co atom, are from rougher runs with fewer k-points, on one structure close to the final one. With the two compared states relaxed and with the full k-points, this state lies 205 meV per Mn or Co atom below parallel spins. The list leaves out further states, from −196 up."]}}